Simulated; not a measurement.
{"formula": "Li2SrTa2O7", "space_group": "Cmcm", "property": "relaxed structure and formation energy", "method": {"name": "r²SCAN", "program": "dft", "known_error": "On oxides and halides in our tests, it missed measured formation enthalpies by 0.07 eV per atom and volumes by 1% on average. Its competing phases and elements may have used any of our builds. Put on one zero, their energies agreed within 0.13 meV per atom in nine of ten, but about one magnetic run in fifty ended in another state."}, "notes": ["A learned potential took the relaxation's first steps, and DFT finished it. No distortion of lower symmetry was looked for, except any that an order of spins or orbitals brings, so the crystal may be unstable against one.", "The values with spin–orbit coupling rest on a further run, with no atom moved. All the others leave it out.", "The hull is built from a list of measured and predicted phases of these elements, in the same method. Most of those were relaxed by a learned potential and then loosely by DFT, which in a few left the potential's cell as it was.", "In our tests the cohesive energies of 22 transition metals missed by 0.4 eV per atom on average, and a compound carries its elements' errors in proportion.", "A label such as O1 counts that element's sites, in the structure's order.", "The formation energy is relative to bcc Li, fcc Sr (ferromagnetic in r²SCAN, unlike the real metal; the moments lower that metal by about 8 meV per Sr atom), bcc Ta and O₂ molecules.", "The gap in r²SCAN is typically 20 to 30% too narrow, by our tests."], "caution": "Some of these results are doubtful; see the notes after them.", "values": {"formation_energy_eV_per_atom": -3.05, "energy_above_hull_meV_per_atom": 0, "cohesive_energy_eV_per_atom": 6.45, "band_gap_eV": 2.87, "gap_is_direct": true, "least_direct_gap_eV": 2.87, "density_g_per_cm3": 6.78, "volume_Å3_per_atom": 11.75, "magnetic_order": "none", "formation_energy_with_spin_orbit_eV_per_atom": -3.048, "band_gap_with_spin_orbit_eV": 2.86, "least_direct_gap_with_spin_orbit_eV": 2.86, "dimensions_of_bonding": 3, "is_polar": false, "nearest_neighbours_Å": {"Ta–O": 1.86, "Li–O": 2.01, "Sr–O": 2.53}, "neighbours": {"Li": "5 O (2 at 2.01, 2 at 2.13 and 1 at 2.26 Å) [LiO₅ trigonal bipyramid]", "Sr": "12 O at 2.53 to 3.05 Å [SrO₁₂ cuboctahedron]", "Ta": "6 O (1 at 1.86, 4 at 1.99 and 1 at 2.11 Å) [TaO₆ octahedron, uneven bonds, angles 84 to 97°]", "O1": "2 Ta at 2.11 Å (166° apart) and 4 Sr (1 at 2.53, 2 at 2.80 and 1 at 3.05 Å)", "O2": "2 Ta at 1.99 Å (179° apart), 1 Li at 2.26 Å and 2 Sr at 2.85 Å", "O3": "2 Ta at 1.99 Å (159° apart) and 2 Sr at 2.64 Å", "O4": "1 Ta at 1.86 Å and 4 Li (2 at 2.01 and 2 at 2.13 Å)"}, "shortest_distances_of_other_pairs_Å": {"Li–Li": 2.79, "Li–Ta": 3.01, "Sr–Ta": 3.48, "Sr–Sr": 3.91, "Ta–Ta": 3.92}, "lowest_mixture_of_other_formulas": [{"formula": "Li3TaO4", "space_group": "C2/c", "share_of_atoms": 0.444, "formation_energy_eV_per_atom": -2.71, "structure_is_from": "the Materials Project"}, {"formula": "Sr2Ta2O7", "space_group": "Cmcm", "share_of_atoms": 0.306, "formation_energy_eV_per_atom": -3.331, "structure_is_from": "the Materials Project"}, {"formula": "SrTa2O6", "space_group": "Pnma", "share_of_atoms": 0.25, "formation_energy_eV_per_atom": -3.296, "structure_is_from": "the Materials Project"}], "energy_above_that_mixture_meV_per_atom": -4}, "measured": ["The measured optical gap is about 3.9 eV, at an unstated temperature, by diffuse reflectance, on a powder, taken here to be of the form with space group Cmcm (Shimizu et al., 2004).", "The measured static permittivity is 24.2, by microwave dielectric measurement, on a polycrystal (from a paper on the web site osti.gov).", "Measured on SrLi2Ta2O7 (I4/mmm): volume 11.83 Å³/atom (diffraction)."], "structure": {"cell": {"a": 18.1, "b": 5.586, "c": 5.576}, "sites": [["Li", "8e", 0.24, 0, 0], ["Sr", "4c", 0, 0.2449, 0.25], ["Ta", "8g", 0.1155, 0.7463, 0.25], ["O", "4c", 0, 0.7911, 0.25], ["O", "8e", 0.115, 0, 0], ["O", "8e", 0.4044, 0, 0], ["O", "8g", 0.2182, 0.7202, 0.25]], "relaxed_in": "r²SCAN", "before_relaxation": {"source": "a calculated one from the Materials Project", "space_group": "Cmcm", "cell": {"a": 18.003, "b": 5.578, "c": 5.563}, "sites": [["Li", "8e", 0.2402, 0, 0], ["Sr", "4c", 0, 0.2447, 0.25], ["Ta", "8g", 0.1162, 0.7463, 0.25], ["O", "4c", 0, 0.7901, 0.25], ["O", "8e", 0.1155, 0, 0], ["O", "8e", 0.4034, 0, 0], ["O", "8g", 0.2192, 0.7217, 0.25]]}}, "notes_on_the_results": {"notes": ["Through its 5 O, Li shares edges with 4 Li and 2 Ta, and corners with 4 Li (Li–O–Li 147°), 2 Sr and 2 Ta. Through its 12 O, Sr shares faces with 4 Sr and 8 Ta, and corners with 4 Li and 4 Sr. Through its 6 O, Ta shares faces with 4 Sr, edges with 2 Li, and corners with 2 Li and 5 Ta (Ta–O–Ta 159 to 179°).", "Another structure of this formula, one from the Materials Project in space group I4/mmm, lies 3 meV per atom above the crystal, which counts as a tie, and has nearly the same volume.", "The relaxed crystal is itself among the listed phases, one from the Materials Project, and the Materials Project or the COD lists a sample in its space group.", "No moments survive from a start with parallel spins.", "The band gap is direct, at the zone-boundary point k = (1, 0, 0). The conduction bands are as low at Γ, to within 0.01 eV. Here k is in the reciprocal axes of the conventional cell."]}, "run_times": {"relaxation_and_ground_state": ["r²SCAN single point, 3 runs (24 atoms): from 8 s (24 k-points) to 22 s (128 k-points) on 4 vCPUs (AMD EPYC), summing to 50 s.", "r²SCAN relaxation (24 atoms, 36 k-points, 6 steps): 10 s on 16 vCPUs (AMD EPYC).", "r²SCAN single point with band energies (24 atoms, 36 k-points, bands at 44 k-points): 10 s on 16 vCPUs (AMD EPYC).", "r²SCAN single point with band energies (24 atoms, 36 k-points, bands at 8 k-points): 16 s on 4 vCPUs (AMD EPYC).", "r²SCAN+SOC single point with band energies (24 atoms, 24 k-points, bands at 11 k-points): 16 s on 16 vCPUs (AMD EPYC).", "Together these used 14 vCPU-minutes."]}}